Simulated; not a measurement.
{"formula": "BaV2O6·H2O", "space_group": "P2_12_12_1", "property": "the elastic constants, and the bulk, shear and Young's moduli, in a hybrid", "method": {"name": "small strains in a hybrid, starting from the crystal as relaxed in r²SCAN0", "program": "dft", "run_in": "r²SCAN0", "as_run": ["The DFT code strained the relaxed crystal in r²SCAN0. Its stresses are corrected for a coarse k-mesh by runs of r²SCAN."], "by_quantity": ["bulk modulus: r²SCAN0, Hill's mean"], "in_general": "The crystal is strained slightly along each independent direction, in the hybrid that relaxed it and its own magnetic order. Each cell's atoms are relaxed on a coarse k-mesh, and r²SCAN's change of stress on a fine one corrects for that, except in a magnetic or correlated insulator, or where a strain nearly closes r²SCAN's gap. The moduli are Hill's means at 0 K. The DFT code relaxes the crystal and each strained cell's atoms, and gives the stresses. Our own scripts combine them and fit the constants."}, "notes": ["The DFT code strained the relaxed crystal in r²SCAN0. Its stresses are corrected for a coarse k-mesh by runs of r²SCAN."], "structure": {"cell": {"a": 7.354, "b": 8.946, "c": 9.795}, "sites": [["Ba", "4a", 0.2376, 0.1053, 0.4741], ["V", "4a", 0.0297, 0.7708, 0.677], ["V", "4a", 0.2215, 0.4981, 0.4918], ["O", "4a", 0.0082, 0.2374, 0.6627], ["O", "4a", 0.0571, 0.5965, 0.5911], ["O", "4a", 0.1025, 0.3837, 0.397], ["O", "4a", 0.1048, 0.8608, 0.3344], ["O", "4a", 0.1424, 0.6026, 0.0825], ["O", "4a", 0.158, 0.3723, 0.8902], ["O", "4a", 0.2108, 0.8731, 0.6704], ["H", "4a", 0.0153, 0.8735, 0.2629], ["H", "4a", 0.1501, 0.7607, 0.3261]], "relaxed_in": "r²SCAN0", "starting_structure": "one from the Crystallography Open Database (Avtamonova et al., Izvestiya Akademii Nauk SSSR, Neorganicheskie Materialy, 1988), to which we added H by geometry"}, "values": {"bulk_modulus_in_GPa": 35, "shear_modulus_in_GPa": 19, "Young's_modulus_in_GPa": 47}, "notes_on_the_results": {"notes": ["Elastic constants in GPa (atoms relaxed under strains of about 1%, x along a and y in the plane of a and b): C₁₁ = 65.5, C₁₂ = 30.9, C₁₃ = 24.7, C₂₂ = 80.4, C₂₃ = 24.8, C₃₃ = 34.4, C₄₄ = 15.7, C₅₅ = 22.0, C₆₆ = 28.9.", "A polycrystal, by Hill's mean: bulk modulus 34.9 GPa, shear modulus 18.6 GPa, Young's modulus 47.4 GPa, Poisson's ratio 0.27.", "Held at r²SCAN0's lattice and not its own, and with its atoms relaxed, r²SCAN gives a bulk modulus of 35.2 GPa and a shear modulus of 18.3 GPa."]}, "run_times": {"this_calculation": ["r²SCAN relaxation in a fixed cell for the elastic constants, 7 runs (48 atoms, 36 k-points): from 83 s to 2.6 min (both of those: 8 steps) on 16 vCPUs, summing to 13 min.", "r²SCAN0 relaxation in a fixed cell for the elastic constants, 6 runs (48 atoms, 4 k-points): from 35 s (4 steps) to 66 s (6 steps) on 16 vCPUs (AMD EPYC), summing to 4.5 min.", "r²SCAN single point for the elastic constants, 6 runs (48 atoms, 4 k-points): 22 s each on 4 vCPUs (Intel Xeon), summing to 2.2 min.", "r²SCAN single point for the elastic constants, 6 runs (48 atoms, 36 k-points): 18 to 40 s each on 16 vCPUs, summing to 2.6 min.", "Together these used 5.5 vCPU-hours."]}}